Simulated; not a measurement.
{"formula": "Ba4AuSe3", "space_group": "Pm-3m", "property": "optical response and colour of a metal", "method": {"name": "r²SCAN+rVV10", "program": "dft", "known_error": "In our tests on 21 metals, its reflectance near 633 nm missed the measured one by 4 percentage points in the median, but by 19 to 28 in copper, TiN and AuAl₂, and in an earlier test by 38 in VN."}, "notes": ["The spectrum is that of independent particles, without local fields or spin–orbit coupling. The free electrons' damping isn't calculated, but taken as 0.1 eV. The transitions between bands are smeared by 0.1 eV, and their lifetimes, which would smooth peaks and dips, are left out.", "A reflectance is a flat surface's at normal incidence, and the colour is that of its mirror reflection in daylight. They and ε are means over polarisations. The film is free-standing and has that mean ε, and the sunlight is AM1.5G. The sphere is far smaller than the wavelength, and a value for a range is a mean over photon energy.", "These are the figures of the magnetic order that is given, and can change much with that order. The plasma energy and colour can be far off if the moments are false.", "The lowest plasmon is taken as the first energy at which ε₁ rises through zero with an ε₂ under 2, or under 5 if that zero is sharp. The strongest peak of energy loss can lie far higher.", "The remaining notes are on the crystal's structure and ground state.", "r²SCAN+rVV10 can give a metal moments that are too large, or that the real one lacks, and can choose the wrong order."], "values": {"unscreened_plasma_energy_of_free_electrons_eV": 1.87, "lowest_plasmon_eV": 0.89, "interband_onset_eV": null, "width_of_clear_window_above_plasmon_eV": 1.83, "reflectance_percent": {"450 nm": 23, "550 nm": 18, "633 nm": 16, "650 nm": 16}, "permittivity_at_633_nm": {"ε1": 5.4, "ε2": 0.27}, "interband_ε2": {"0.5 eV": 1.0, "0.75 eV": 0.07, "1 eV": 0.01, "1.25 eV": 0.01, "1.5 eV": 0.06, "2 eV": 0.24, "3 eV": 3.1, "5 eV": 4.5}, "colour_CIELAB": {"L*": 50, "a*": 0, "b*": -9, "C*": 9}, "sunlight_absorbed_by_an_opaque_piece_percent": 79, "daylight_through_a_10_nm_film_percent": 88, "absorption_of_a_small_sphere_in_water_um2_per_um3": {"400 to 700 nm": 2.3, "700 to 1350 nm": 0.81}, "mean_interband_ε2_from_800_to_2500_nm": 0.11}, "structure": {"cell": {"a": 6.616}, "sites": [["Ba", "1a", 0, 0, 0], ["Ba", "3c", 0, 0.5, 0.5], ["Au", "1b", 0.5, 0.5, 0.5], ["Se", "3d", 0.5, 0, 0]], "relaxed_in": "r²SCAN+rVV10", "starting_structure": "a calculated one from the Alexandria database"}, "ground_state": {"method": "r²SCAN+rVV10", "program": "dft", "energy_above_hull_meV_per_atom": 90, "magnetic_order": "ferromagnetic", "kind_of_order_is_decided_in_this_method": false}, "notes_on_the_results": {"notes": ["With the transitions between bands, the lowest plasmon lies at 0.89 eV, where the mean ε₁ rises through zero and ε₂, with the free electrons' part, is 0.51.", "Up to 8 eV, the mean ε₂ of the transitions between bands has local peaks of 7.4 at 3.7 eV and 7.4 at 6.3 eV. It is already over 1 at 0.3 eV, the lowest energy that is looked at, so no onset is given. But it falls under 1 higher up. Counting only energies below 5 eV, it stays there longest from 0.51 eV, and that stretch ends at 2.72 eV. It stays under 1 from the plasmon up to 2.72 eV, which is a clear window of 1.83 eV.", "Between 0.5 and 5 eV, a small sphere of it in water absorbs with its most prominent peak at 0.71 eV, where its cross-section for each volume is 69 μm² per μm³ and ε is −3.4 + 1.1i. The sphere's plasmon needs ε₁ near −3.5 and a small ε₂."]}, "run_times": {"this_property": ["r²SCAN+rVV10 single point with independent-particle optics (8 atoms, 500 k-points, 153 bands, k·p interpolation between the k-points, spin-polarised): 60 s on 16 vCPUs (Intel Xeon)."]}}